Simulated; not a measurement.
{"formula": "NbMn2", "space_group": "P6_3/mmc", "property": "relaxed structure and ground state", "method": {"name": "MS2", "program": "VASP 6.6.1", "in_general": "The crystal is relaxed with density functional theory in VASP, a plane-wave PAW code, using MS2, a meta-GGA functional, with spin. DFT starts from a learned potential's guess (PET-MAD or PET-OMat) where that lies near the starting structure, and from the starting structure too where the guess goes far. A few collinear magnetic orders are tried wherever a moment survives, and the relaxation keeps the starting symmetry unless such an order lowers it. All this is at 0 K, for perfectly ordered crystals, without zero-point energy, spin–orbit coupling, a Hubbard U or long-range dispersion forces. VASP gives the energies, forces and stresses, and our own optimiser moves the atoms and the cell, with the stress corrected for the finite cutoff. In our tests, runs on one structure settled in states up to 0.17 eV per atom apart, and volumes were up to 8% too small.", "caveats": ["In our tests on magnetic metals, MS2's runs in VASP on one structure settled in states up to 0.17 eV per atom apart."]}, "caution": "Some of these results are doubtful; see the notes after them.", "structure": {"cell": {"a": 4.832, "c": 7.998}, "sites": [["Nb", "4f", "1/3", "2/3", 0.0625], ["Mn", "2a", 0, 0, 0], ["Mn", "6h", 0.8301, 0.6602, 0.25]], "relaxed_in": "MS2", "starting_structure": "a calculated one from the Materials Project", "before_relaxation": {"space_group": "P6_3/mmc", "cell": {"a": 5.088, "c": 7.937}, "sites": [["Nb", "4f", "1/3", "2/3", 0.0601], ["Mn", "2a", 0, 0, 0], ["Mn", "6h", 0.8302, 0.6604, 0.25]]}}, "values": {"volume_Å3_per_atom": 13.48, "density_g_per_cm3": 8.33, "formation_energy_eV_per_atom": -0.107, "band_gap_eV": 0.0, "magnetic_order": "ferrimagnetic", "net_spin_moment_μB_per_formula_unit": 0.3, "largest_atomic_spin_moment_μB": 2.04}, "notes_on_the_results": {"notes": ["Relaxed NbMn₂: space group P6_3/mmc, 12 atoms in the primitive cell, 13.48 Å³ per atom, 8.33 g/cm³", "Neighbours: Nb has 12 Mn (3 at 2.83, 6 at 2.84 and 3 at 2.85 Å) and 4 Nb (3 at 2.96 and 1 at 3.00 Å). Mn1 has 6 Mn at 2.45 Å and 6 Nb at 2.83 Å [icosahedron]. Mn2 has 6 Mn (2 at 2.37, 2 at 2.45 and 2 at 2.46 Å) and 6 Nb (4 at 2.84 and 2 at 2.85 Å) [icosahedron].", "Formation energy: −0.107 eV per atom, from bcc Nb (space group Im-3m) and antiferromagnetic distorted δ-Mn (space group I4/mmm, not its usual form).", "Magnetism: ferrimagnetic, with a net moment of 0.30 μB per formula unit (μ₀M = 0.087 T). Spins are opposed in 2/3 of the Mn2–Mn2 pairs at 2.37 Å and in 2/3 of the Mn1–Mn2 pairs at 2.45 Å. The moments within atomic spheres, whose radii are about 0.4 of each atom's shortest bond and so grow with it, are Nb −0.15; Mn1 −0.51; Mn2 1.78 and −2.04 μB.", "This is the lowest state found from 25 collinear starts (six more did not converge). On the structure relaxed from parallel spins, rougher runs with fewer k-points give the states these energies in meV per Mn, by the share of pairs that are opposed: 2/3 of Mn2–Mn2 at 2.34 Å and none of Mn1–Mn2 at 2.44 Å, −25; this order (2/3 of Mn2–Mn2 at 2.34 Å and 2/3 of Mn1–Mn2 at 2.44 Å), −15.3; 1/3 of Mn2–Mn2 at 2.34 Å and 1/3 of Mn1–Mn2 at 2.44 Å, −11.5; parallel (0.2 to 2.3 μB on Mn), 0. With each relaxed and with the full k-points, this state lies 43 meV per Mn below parallel spins. The order that is lowest in the list ends 9.3 meV per Mn above this one. The list leaves out further states, from −10.1 up.", "By our own fit to the orders' energies, the couplings compete. So a non-collinear order, which this search leaves out, is likely to be lower.", "This order strains the crystal by up to 1.3% and shifts atoms by up to 0.06 Å, which is averaged out in the structure above.", "Band gap (MS2): none, so it is a metal. The density of states at the Fermi level, averaged over about 0.1 eV, is 0.95 per eV per atom. Its spin polarisation is 5%, in favour of the minority spin."]}, "run_times": {"this_calculation": ["VASP, MS2 single point, 8 runs (12 atoms, light settings): from 12 min (48 k-points, spin-polarised) to 3.6 h (196 k-points, spin-polarised) on 4 vCPUs (AMD EPYC), summing to 6.6 h.", "VASP, MS2 single point, 25 runs (spin-polarised): from 7.7 min (12 atoms, 196 k-points, light settings) to 5.1 h (24 atoms, 96 k-points, light settings) on 16 vCPUs, summing to 40 h.", "The learned potential PET-OMat, finite-difference Hessian to precondition DFT's relaxation, 7 runs: from 7 s to 10 s (both of those: 12 atoms) on 4 vCPUs (AMD EPYC), summing to 66 s.", "VASP, MS2 relaxation, 4 runs (12 atoms, spin-polarised): from 44 min (144 k-points, 5 steps) to 3.3 h (196 k-points, 5 steps) on 16 vCPUs (AMD EPYC), summing to 8.0 h.", "VASP, MS2 relaxation (24 atoms, 60 k-points, spin-polarised, 6 steps): 2.3 h on 32 vCPUs (Intel Xeon).", "VASP, MS2 single point, unfinished (12 atoms, 192 k-points, spin-polarised, light settings): 6.0 h on 4 vCPUs (AMD EPYC).", "VASP, MS2 single point, unfinished, 3 runs (spin-polarised, light settings): from 6.0 h (12 atoms, 196 k-points) to 6.0 h (24 atoms, 96 k-points) on 16 vCPUs (AMD EPYC), summing to 18 h.", "VASP, MS2 single point, with its SCF unconverged, 9 runs (12 atoms, spin-polarised): from 3.1 h to 5.6 h (both of those: 196 k-points, light settings) on 16 vCPUs, summing to 38 h.", "VASP, check of an input that wasn't run, unfinished, 6 runs: 2 to 3 s each on 16 vCPUs, summing to 13 s.", "VASP, MS2 relaxation, unfinished (12 atoms, 144 k-points, spin-polarised): 6.0 h on 16 vCPUs (Intel Xeon).", "VASP, MS2 relaxation, unfinished (24 atoms, 60 k-points, spin-polarised): 10 h on 32 vCPUs (Intel Xeon).", "VASP, MS2 single point with band energies (12 atoms, 288 k-points, bands at 133 k-points, spin-polarised): 71 min on 16 vCPUs (AMD EPYC).", "Together these used 2225 vCPU-hours."]}}